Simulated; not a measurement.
{"formula": "BeTe", "space_group": "F-43m", "property": "dielectric response", "method": {"name": "r²SCAN perturbation theory, at 0 K", "program": "dft", "known_error": "In our tests against measurements, in r²SCAN, electronic permittivities of main-group and closed-shell compounds were typically 4% too high (65 crystals), and static ones under 20 were 4% off (85, mostly measured at room temperature)."}, "notes": ["The indices and the reflectance, at normal incidence, hold well below the gap and above the vibrations, and the polarisability is by Clausius and Mossotti's relation.", "The listed frequencies are harmonic, at Γ and transverse, with each degenerate set given once. Stability away from Γ wasn't calculated.", "The static permittivity is for a cell that keeps its shape, so it leaves out any part from a piezoelectric strain.", "The values leave out spin–orbit coupling.", "The remaining notes are on the crystal's structure and ground state.", "The gap in r²SCAN is typically 20 to 30% too narrow, by our tests.", "With spin–orbit coupling a gap in r²SCAN is usually too narrow, so it needn't be nearer the real one than the gap without."], "structure": {"cell": {"a": 5.658}, "sites": [["Be", "4a", 0, 0, 0], ["Te", "4c", 0.25, 0.25, 0.25]], "relaxed_in": "r²SCAN", "starting_structure": "a calculated one from the Materials Project"}, "values": {"static_permittivity": 8.18, "electronic_permittivity": 6.88, "ionic_permittivity": 1.3, "refractive_index": 2.62, "principal_refractive_indices": [2.623, 2.623, 2.623], "birefringence": 0.0, "reflectance_below_the_gap": 0.201, "electronic_polarisability_Å3_per_formula_unit": 7.16, "static_permittivity_tensor": [[8.18, 0, 0], [0, 8.18, 0], [0, 0, 8.18]], "electronic_permittivity_tensor": [[6.88, 0, 0], [0, 6.88, 0], [0, 0, 6.88]], "born_charges_e": [{"site": "Be", "mean": 1.44}, {"site": "Te", "mean": -1.44}], "infrared_active_frequencies_cm-1": [456], "permittivity_that_each_adds": [1.3], "other_optical_frequencies_cm-1": [], "highest_polar_longitudinal_frequency_cm-1": 497}, "measured": ["The measured highest Raman-active phonon that isn't an LO mode is about 461 cm⁻¹, by Raman scattering, on a film (quoted by Shoker et al., Scientific Reports, 2022).", "A measured frequency includes anharmonicity, which a harmonic one leaves out, and a mode that the measurement doesn't see can lie higher.", "Measured: electronic permittivity 6.9.", "Measured: electronic permittivity 7 (zinc blende, 298 K, infrared reflection).", "Measured on BeTe (F-43m): highest zone-centre phonon 461 cm⁻¹ (film, Raman scattering).", "Measured: refractive index 2.65 (at 589 nm)."], "ground_state": {"method": "r²SCAN", "program": "dft", "energy_above_hull_meV_per_atom": 0, "magnetic_order": "none"}, "notes_on_the_results": {"notes": ["The ions' part of the static permittivity comes from the vibration at 456 cm⁻¹, whose kinetic energy is 93% Be."]}, "run_times": {"this_property": ["r²SCAN DFPT Γ-point phonons, permittivity and Born charges with their ground state (2 atoms, 6×6×6 k-mesh, 6×6×6 k-mesh for the field's response in a reduced basis): 18 s on 4 vCPUs (Intel Xeon)."]}}